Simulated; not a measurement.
{"formula": "Sr2Au3Sn4Ge", "space_group": "P-4m2", "property": "orbital make-up of the electronic states", "method": {"name": "r²SCAN, with Löwdin's projections of the states", "program": "our DFT code", "known_error": "In our tests on 61 crystals, our DFT code and VASP agreed within 0.05 eV on a centre and 1 point on a share nine times in ten, but another choice of orbitals often changes a share by 10 to 60% of itself, and typically moves a centre by 0.1 eV, or by 0.3 for an early metal's d and 0.7 for a metal's p."}, "notes": ["Our DFT code projects the states on free atoms' orbitals, made orthogonal by Löwdin's method, and our own script averages over energy, so counts and shares are approximate.", "A shell's centre is the mean energy of the middle 80% of its filled states, over all its element's atoms, and its marks are the means around their 10% and 90% points. Its count includes its share of the bonds, so a formally empty shell has one too.", "Energies are from the Fermi level, and states are counted down to −12 eV, or −17 for Sn 5s, Sn 5p, Ge 4s and Ge 4p. A shell may have gaps between its marks, so its centre is a mean and needn't be a level. Weight in a distant band can pull a mark far out, and the centre too.", "Densities of states are of both spins, and are converged to about 5%, except beside narrow peaks and in dips. Those at the Fermi level are averaged over about 0.1 eV, so beside a steep edge they take in its tail.", "The rest of the states lies in shells that aren't named, such as most elements' outer s, or in no orbital, as between the atoms. Most metals' empty p shells aren't projected on, so their neighbours' counts and shares take in part of that weight.", "The empty d shell of Sr is projected on for the shares, and not for the counts.", "The d shell of Sr is wide enough to take in part of the neighbours' states, so its weight at the Fermi level can be too high.", "These states are calculated without spin–orbit coupling, which would split Au 5d and Sn 5p.", "The remaining notes are on the crystal's structure and ground state.", "r²SCAN puts grey tin, the reference for Sn, about 0.1 eV per atom too far below white tin, the metal (against the real difference in Mehl et al., arXiv:2010.07168). So a metal's formation energy can be about 0.1 eV too high for each Sn atom, as our fit to measured intermetallics also finds, with a wide scatter. That changes its energy above the hull only where elemental Sn is a competing phase."], "values": {"filled_shells": {"Au 5d": {"electrons_per_atom": 9.7, "centre_eV": -5.07, "lower_mark_eV": -6.0, "upper_mark_eV": -3.7}, "Sn 5s": {"electrons_per_atom": 1.6, "centre_eV": -7.47, "lower_mark_eV": -10.3, "upper_mark_eV": -2.3}, "Sn 5p": {"electrons_per_atom": 3.0, "centre_eV": -3.18, "lower_mark_eV": -7.1, "upper_mark_eV": -0.6}, "Ge 4s": {"electrons_per_atom": 1.6, "centre_eV": -8.4, "lower_mark_eV": -11.0, "upper_mark_eV": -2.5}, "Ge 4p": {"electrons_per_atom": 2.8, "centre_eV": -3.68, "lower_mark_eV": -8.4, "upper_mark_eV": -0.9}}, "states_at_the_fermi_level_per_eV_per_atom": 0.32, "mean_states_per_eV_per_atom_in_ranges_from_the_fermi_level": {"−1.5 to 0 eV": 0.41, "−0.3 to 0 eV": 0.35, "0 to 0.3 eV": 0.27, "0 to 1.5 eV": 0.3}, "shares_at_the_fermi_level_percent": {"Sn 5p": 50, "Sr 4d": 16, "Au 5d": 9, "Sn 5s": 7, "Ge 4p": 7, "Ge 4s": 1, "the rest": 11}, "states_at_the_fermi_level_per_eV_per_atom_of_its_element": {"Sr 4d": 0.25, "Au 5d": 0.091, "Sn 5s": 0.053, "Sn 5p": 0.4, "Ge 4s": 0.033, "Ge 4p": 0.21}}, "structure": {"cell": {"a": 4.727, "c": 11.361}, "sites": [["Sr", "2g", 0, 0.5, 0.2436], ["Au", "1a", 0, 0, 0], ["Au", "2g", 0, 0.5, 0.6359], ["Sn", "1c", 0.5, 0.5, 0.5], ["Sn", "1d", 0, 0, 0.5], ["Sn", "2g", 0, 0.5, 0.8707], ["Ge", "1b", 0.5, 0.5, 0]], "relaxed_in": "r²SCAN", "starting_structure": "a calculated one from the Alexandria database"}, "ground_state": {"method": "r²SCAN", "program": "our DFT code", "energy_above_hull_meV_per_atom": 32, "magnetic_order": "none"}, "notes_on_the_results": {"notes": ["Within 1.5 eV of the Fermi level the density of states, per eV and atom and averaged over about 0.1 eV, is highest (0.48) at −1.10 eV. Within 1.5 eV of the Fermi level it is lowest (0.19) at +0.65 eV."]}, "run_times": {"this_property": ["Our DFT code, r²SCAN single point with density of states, 2 runs (10 atoms, 192 k-points, 1,176-point k-mesh for the density of states): 39 to 43 s each on 16 vCPUs (AMD EPYC).", "Of these, the runs added for the analysis of the shells (methods run: r²SCAN) used 10 vCPU-minutes.", "Of these, the runs added for the analysis of the Fermi level (methods run: r²SCAN) used 11 vCPU-minutes.", "A calculation may also rest on runs that weren't added for it."]}}